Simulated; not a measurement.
{"formula": "GaSb", "space_group": "F-43m", "property": "an insulator's gap by GW with its levels iterated, and r²SCAN's screening held", "method": {"name": "evGW₀, starting from the crystal as relaxed in r²SCAN+rVV10", "program": "VASP 6.6.1; our DFT code", "as_run": ["evGW₀, by VASP on top of our DFT code's G₀W₀, on the structure that r²SCAN+rVV10 relaxed in our DFT code, without spin–orbit coupling or phonons. The levels in G are iterated, while the orbitals and the screening stay r²SCAN's."], "by_quantity": ["band gap, least direct gap: evGW₀"], "in_general": "The quasiparticle levels are put back into the Green's function until they reproduce themselves, while the orbitals and the screening stay r²SCAN's. That suits s and p semiconductors, and fails where r²SCAN's bands are poor. Spin–orbit coupling and phonons are left out. On nine simple solids it missed measured gaps, with phonons' effect removed, by 0.1 eV on average and 0.4 at worst. Our DFT code calculates the first step and VASP the further cycles. Our own scripts extrapolate the first step in plane waves and k-points, add the cycles' change, and interpolate onto denser bands."}, "notes": ["evGW₀, by VASP on top of our DFT code's G₀W₀, on the structure that r²SCAN+rVV10 relaxed in our DFT code, without spin–orbit coupling or phonons. The levels in G are iterated, while the orbitals and the screening stay r²SCAN's.", "Convergence: the first step is our DFT code's, extrapolated in its k-mesh and basis. What the cycles add to it is VASP's, on 64 k-points with the screening cut off at 100 eV. The numerical error is about ±0.09 eV, its largest part from the first step's extrapolations.", "Spin–orbit coupling on Sb can narrow the gap by tenths of an eV or more where its p or d states form a band edge, above all a degenerate one."], "structure": {"cell": {"a": 6.104}, "sites": [["Ga", "4a", 0, 0, 0], ["Sb", "4c", 0.25, 0.25, 0.25]], "relaxed_in": "r²SCAN+rVV10", "starting_structure": "a calculated one from the Materials Project"}, "values": {"band_gap_by_evGW₀_in_eV": 0.99, "least_direct_gap_by_evGW₀_in_eV": 0.99}, "notes_on_the_results": {"notes": ["Band gap by evGW₀: 0.99 eV, direct, at Γ.", "Between the two edge states r²SCAN gives a gap of 0.52 eV, one step of GW from it gives 0.92 and evGW₀ gives 0.99.", "One step keeps only the share Z of the correction, 0.76 at the top and 0.77 at the bottom, and iterating the levels restores part of the rest."], "on_the_method": {"caveats": ["The numerical error is about ±0.09 eV, its largest part from the first step's extrapolations."], "uncertainty_of_the_calculation": {"band gap": "0.09 eV"}}}, "run_times": {"this_calculation": ["Our DFT code, G₀W₀@r²SCAN quasiparticle energies with their ground state, 6 runs (2 atoms): from 4 s (2×2×2 k-mesh, 143 bands, 100 eV screening cutoff) to 8.7 min (2×2×2 k-mesh, 1,919 bands, 600 eV screening cutoff) on 4 vCPUs (Intel Xeon), summing to 17 min.", "Our DFT code, r²SCAN+rVV10 single point with band energies, 2 runs (2 atoms, 7×7×7 k-mesh): 3 s (bands at 25 k-points) and 3 s (bands at 2 k-points) on 4 vCPUs (Intel Xeon)."]}}